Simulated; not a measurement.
{"material": "LaScO₃/PbSn₀.₅Ti₀.₅O₃ on PbSn₀.₅Ti₀.₅O₃(001)", "family": "junctions of perovskite oxides", "design": {"substrate": "PbSn0.5Ti0.5O3", "face": "001", "first": "LaScO3", "second": "PbSn0.5Ti0.5O3"}, "junction": "LaScO₃/PbSn₀.₅Ti₀.₅O₃ on PbSn₀.₅Ti₀.₅O₃(001)", "structure": "perovskite", "substrate": "PbSn₀.₅Ti₀.₅O₃", "face": "(001)", "method": {"program": "dft", "version": "0.2.0 for most permittivities and relaxations of superlattices", "settings": "PAW at 520 eV. Each layer is relaxed in r²SCAN as a strained bulk crystal. Its band edges are those of a dielectric-dependent hybrid, which is PBE0 with its share of exact exchange set once to the inverse of the layer's electronic permittivity in r²SCAN. r²SCAN adds the shifts from a finer k-mesh and from spin–orbit coupling. The potentials at the atoms of an r²SCAN superlattice line up the two layers, whose middles are held while the interfaces relax, and the barriers are the mean of its two interfaces'."}, "check_against_measurements": {"summary": "The barrier for holes was compared with five measured junctions (Schafranek et al., 2011; Treske et al., 2015; Baniecki et al., 2017; Kim et al., 2019; Hoffmann et al., 2026), which are too few for a verdict. Two of the five are photoemission values that their authors think 0.3 and 0.4 eV too small, and two more junctions were left out since laboratories disagree. Its mean error was 0.58 eV in a value, more than the measured values' mean size of 0.34 eV, and 0.43 eV in a change between two junctions, which beats predicting no change (0.73 eV) only through one of the five. Two barriers calculated as 1.1 eV were measured as 0.16 and 0.30 eV, and one calculated as −0.54 eV as 0.15 eV. HSE06, which hadn't been chosen beforehand, did better on the same five, with 0.37 eV in a value and 0.16 eV in a change. The barrier for electrons did worse than predicting no change, with a mean error of 1.2 eV on six junctions, whose values were derived from valence offsets and gaps, or from tunnelling fits that their authors call underestimates (Kim et al., 2017 and 2019; Cho et al., 2021). Alloys and the gaps are unchecked.", "properties": {"barrier for holes": {"bar": "missed, with too few cases, an error in a change of 0.43 eV, against a bar of 0.35 and 0.73 for predicting no change, and an error in a value of 0.58 eV, against a bar of 0.17", "least_change_taken_as_resolved": "0.75 eV"}}, "failed": {"barrier for electrons": "an error in a change of 0.83 eV, against a bar of 0.13 and 0.27 for predicting no change"}}, "warnings": "An alloy is one small ordered cell, the interfaces are undoped, and the atoms don't vibrate. Whether a layer could be grown, or would relax its strain, separate or take another structure, is untested. Each bulk layer keeps a centre of inversion, so a ferroelectric is calculated unpolarised. The superlattice's free planes can polarise. In five junctions with a titanate, barring their moves in the plane changed the r²SCAN line-up by up to 0.05 eV. Relaxed in the DFT code's r²SCAN, eleven alloys' lattice constants lay from 0.1% below to 0.8% above the interpolated ones, so an alloy's strains can be out by that much. Two B cations in equal amounts are in rock-salt order, whose gap may be far from a random alloy's. The layers share an AO plane at one interface and a BO₂ plane at the other, and the barriers are the mean of the two. Those planes leave no charge even where the cations' valences differ, so any electron gas is left out.", "definitions": "The barrier for electrons is the second layer's conduction edge less the first's, and that for holes is the first's valence edge less the second's. Of the four methods, the last is the result, and the only one that the check against measurements speaks of. The substrate only sets the lattice in the plane. Strain is positive under tension, against a lattice that in an alloy is interpolated linearly between calculated ones.", "barriers_from_the_first_layer_into_the_second_eV": {"r²SCAN": {"electrons": -1.422, "holes": -0.29}, "HSE06": {"electrons": -1.818, "holes": -0.533}, "dielectric-dependent hybrid": {"electrons": -1.96, "holes": -0.774}, "that hybrid with spin–orbit coupling": {"electrons": -2.135, "holes": -0.759}}, "calculated_alignment": "straddling (type I)", "layers": [{"material": "LaScO₃", "is_an_ordered_model_of_an_alloy": false, "strains_along_the_cell_vectors_in_the_plane_percent": [-1.24, -1.24], "principal_strains_in_the_plane_percent": [-1.24, -1.24], "strain_along_the_growth_percent": 0.94, "mean_bonds_A": {"Sc–O": 2.093}, "mean_B_O_B_angles_degrees": {"in the plane": 148.8, "across the plane": 149.2}, "electronic_permittivity_r2scan": 4.64, "share_of_exact_exchange": 0.215, "orbitals_of_the_edges_r2scan": {"valence": {"O 2p": 0.959, "La 5p": 0.011, "La 5d": 0.019, "La 4f": 0.006}, "conduction": {"O 2p": 0.024, "Sc 3d": 0.631, "La 5d": 0.106, "La 4f": 0.238}}, "gap_eV": {"r²SCAN": 4.47, "HSE06": 5.806, "dielectric-dependent hybrid": 6.193, "that hybrid with spin–orbit coupling": 6.192}, "structure_before_relaxing_A": {"symbols": ["O", "O", "O", "O", "O", "O", "O", "O", "O", "O", "O", "O", "Sc", "Sc", "Sc", "Sc", "La", "La", "La", "La"], "cell": [[5.662, 0.0, 0.0], [0.0, 5.662, 0.0], [0.0, 0.0, 8.167844]], "positions": [[1.27395, 1.55705, -0.204213], [4.10495, 1.27395, 0.204213], [1.55705, 4.38805, -0.204213], [4.38805, 4.10495, 0.204213], [0.283076, 0.0, 2.041961], [2.547924, 2.831, 2.041961], [1.27395, 1.55705, 4.288135], [4.10495, 1.27395, 3.879708], [1.55705, 4.38805, 4.288135], [4.38805, 4.10495, 3.879708], [-0.283076, 0.0, 6.125883], [3.114076, 2.831, 6.125883], [0.0, 0.0, 0.0], [2.831, 2.831, 0.0], [0.0, 0.0, 4.083922], [2.831, 2.831, 4.083922], [2.831, 0.0, 2.041961], [0.0, 2.831, 2.041961], [2.831, 0.0, 6.125883], [0.0, 2.831, 6.125883]]}, "structure_after_relaxing_A": {"symbols": ["O", "O", "O", "O", "O", "O", "O", "O", "O", "O", "O", "O", "Sc", "Sc", "Sc", "Sc", "La", "La", "La", "La"], "cell": [[5.662, 0.0, 0.0], [0.0, 5.662, 0.0], [0.0, 0.0, 8.183291]], "positions": [[1.160969, 1.674475, 7.757985], [3.991969, 1.156525, 0.425306], [1.670031, 4.505475, 7.757985], [4.501031, 3.987525, 0.425306], [0.540892, 0.156702, 2.045823], [2.290108, 2.987702, 2.045823], [1.160969, 1.674475, 4.516951], [3.991969, 1.156525, 3.666339], [1.670031, 4.505475, 4.516951], [4.501031, 3.987525, 3.666339], [5.121108, -0.156702, 6.137468], [3.371892, 2.674298, 6.137468], [0.0, 0.0, -0.0], [2.831, 2.831, -0.0], [-0.0, 0.0, 4.091645], [2.831, 2.831, 4.091645], [2.889579, -0.219469, 2.045823], [-0.058579, 2.611531, 2.045823], [2.772421, 0.219469, 6.137468], [0.058579, 3.050469, 6.137468]]}}, {"material": "PbSn₀.₅Ti₀.₅O₃", "is_an_ordered_model_of_an_alloy": true, "strains_along_the_cell_vectors_in_the_plane_percent": [0.0, 0.0], "principal_strains_in_the_plane_percent": [0.0, 0.0], "strain_along_the_growth_percent": -0.33, "mean_bonds_A": {"Sn–O": 2.061, "Ti–O": 1.969}, "mean_B_O_B_angles_degrees": {"in the plane": 166.6, "across the plane": 164.1}, "electronic_permittivity_r2scan": 6.36, "share_of_exact_exchange": 0.157, "orbitals_of_the_edges_r2scan": {"valence": {"O 2p": 0.714, "Pb 6s": 0.276}, "conduction": {"O 2s": 0.193, "O 2p": 0.041, "Sn 5s": 0.128, "Ti 4s": 0.005, "Ti 3d": 0.403, "Pb 6p": 0.228}}, "gap_eV": {"r²SCAN": 2.758, "HSE06": 3.456, "dielectric-dependent hybrid": 3.459, "that hybrid with spin–orbit coupling": 3.298}, "structure_before_relaxing_A": {"symbols": ["O", "O", "O", "O", "O", "O", "O", "O", "O", "O", "O", "O", "Sn", "Ti", "Ti", "Sn", "Pb", "Pb", "Pb", "Pb"], "cell": [[5.662, 0.0, 0.0], [0.0, 5.662, 0.0], [0.0, 0.0, 8.007]], "positions": [[1.27395, 1.55705, -0.200182], [4.10495, 1.27395, 0.200182], [1.55705, 4.38805, -0.200182], [4.38805, 4.10495, 0.200182], [0.28309, 0.0, 2.00175], [2.54791, 2.831, 2.00175], [1.27395, 1.55705, 4.203682], [4.10495, 1.27395, 3.803318], [1.55705, 4.38805, 4.203682], [4.38805, 4.10495, 3.803318], [-0.28309, 0.0, 6.00525], [3.11409, 2.831, 6.00525], [0.0, 0.0, 0.0], [2.831, 2.831, 0.0], [0.0, 0.0, 4.0035], [2.831, 2.831, 4.0035], [2.831, 0.0, 2.00175], [0.0, 2.831, 2.00175], [2.831, 0.0, 6.00525], [0.0, 2.831, 6.00525]]}, "structure_after_relaxing_A": {"symbols": ["O", "O", "O", "O", "O", "O", "O", "O", "O", "O", "O", "O", "Sn", "Ti", "Ti", "Sn", "Pb", "Pb", "Pb", "Pb"], "cell": [[5.662, 0.0, 0.0], [0.0, 5.662, 0.0], [-0.02824, 0.0, 7.980373]], "positions": [[1.36568, 1.500581, 7.759483], [4.156462, 1.389417, 0.221026], [1.477299, 4.272583, 7.759347], [4.26808, 4.161419, 0.22089], [0.270528, 0.007151, 2.044269], [2.546352, 2.838151, 1.945918], [1.311342, 1.441583, 4.211213], [4.2108, 1.330419, 3.769296], [1.42296, 4.331581, 4.211077], [4.322419, 4.220417, 3.76916], [5.363232, -0.007151, 5.936104], [3.087408, 2.823849, 6.034456], [0.0, -0.0, 0.0], [2.831, 2.831, 0.0], [-0.01412, -0.0, 3.990187], [2.81688, 2.831, 3.990187], [2.86524, -0.021586, 1.991789], [-0.04836, 2.809414, 1.998397], [2.76852, 0.021586, 5.988584], [0.02012, 2.852586, 5.981976]]}}], "superlattice": {"thicknesses_A": {"LaScO₃": 22.5, "PbSn₀.₅Ti₀.₅O₃": 25.9}, "atoms_held": [1, 3, 6, 8, 11, 14, 17, 20, 23, 26, 29, 31, 34, 36, 39, 42, 45, 48, 51, 53, 56, 59, 63, 66, 70, 73, 76, 79, 82, 85, 89, 92, 95, 98, 102, 105, 108, 111, 115, 118], "structure_before_relaxing_A": {"symbols": ["O", "O", "O", "O", "O", "O", "O", "O", "O", "O", "O", "O", "O", "O", "O", "O", "O", "O", "O", "O", "O", "O", "O", "O", "O", "O", "O", "O", "O", "O", "O", "O", "O", "Sc", "Sc", "Sc", "Sc", "Sc", "Sc", "Sc", "Sc", "Sc", "Sc", "Sc", "La", "La", "La", "La", "La", "La", "La", "La", "La", "La", "La", "O", "O", "O", "O", "O", "O", "O", "O", "O", "O", "O", "O", "O", "O", "O", "O", "O", "O", "O", "O", "O", "O", "O", "O", "O", "O", "O", "O", "O", "O", "O", "O", "O", "O", "O", "O", "O", "O", "O", "Sn", "Sn", "Sn", "Ti", "Ti", "Ti", "Ti", "Ti", "Ti", "Ti", "Sn", "Sn", "Sn", "Pb", "Pb", "Pb", "Pb", "Pb", "Pb", "Pb", "Pb", "Pb", "Pb", "Pb", "Pb", "Pb"], "cell": [[5.662, 0.0, 0.0], [0.0, 5.662, 0.0], [-0.09178, 0.0, 48.440262]], "positions": [[1.069189, 1.674475, 48.014957], [1.160969, 1.674475, 7.757985], [1.160969, 1.674475, 15.941276], [3.991969, 1.156525, 8.608597], [3.991969, 1.156525, 16.791888], [1.578251, 4.505475, 48.014957], [1.670031, 4.505475, 7.757985], [1.670031, 4.505475, 15.941276], [4.501031, 3.987525, 8.608597], [4.501031, 3.987525, 16.791888], [0.540892, 0.156702, 2.045823], [0.540892, 0.156702, 10.229114], [0.540892, 0.156702, 18.412405], [2.290108, 2.987702, 2.045823], [2.290108, 2.987702, 10.229114], [2.290108, 2.987702, 18.412405], [1.160969, 1.674475, 4.516951], [1.160969, 1.674475, 12.700242], [1.160969, 1.674475, 20.883533], [3.991969, 1.156525, 3.666339], [3.991969, 1.156525, 11.84963], [3.991969, 1.156525, 20.032921], [1.670031, 4.505475, 4.516951], [1.670031, 4.505475, 12.700242], [1.670031, 4.505475, 20.883533], [4.501031, 3.987525, 3.666339], [4.501031, 3.987525, 11.84963], [4.501031, 3.987525, 20.032921], [5.121108, 5.505298, 6.137468], [5.121108, 5.505298, 14.320759], [3.371892, 2.674298, 6.137468], [3.371892, 2.674298, 14.320759], [3.371892, 2.674298, 22.50405], [-0.0, -0.0, 0.0], [-0.0, -0.0, 8.183291], [-0.0, -0.0, 16.366582], [2.831, 2.831, 8.183291], [2.831, 2.831, 16.366582], [-0.0, -0.0, 4.091645], [-0.0, -0.0, 12.274936], [-0.0, -0.0, 20.458227], [2.831, 2.831, 4.091645], [2.831, 2.831, 12.274936], [2.831, 2.831, 20.458227], [2.889579, 5.442531, 2.045823], [2.889579, 5.442531, 10.229114], [2.889579, 5.442531, 18.412405], [5.603421, 2.611531, 2.045823], [5.603421, 2.611531, 10.229114], [5.603421, 2.611531, 18.412405], [2.772421, 0.219469, 6.137468], [2.772421, 0.219469, 14.320759], [0.058579, 3.050469, 6.137468], [0.058579, 3.050469, 14.320759], [0.058579, 3.050469, 22.50405], [1.38686, 1.500581, 24.278253], [1.35862, 1.500581, 32.258626], [1.33038, 1.500581, 40.238999], [4.149402, 1.389417, 24.720169], [4.121162, 1.389417, 32.700542], [4.092922, 1.389417, 40.680915], [4.156462, 1.389417, 0.221026], [1.498479, 4.272583, 24.278117], [1.470239, 4.272583, 32.25849], [1.441999, 4.272583, 40.238863], [4.26102, 4.161419, 24.720033], [4.23278, 4.161419, 32.700406], [4.20454, 4.161419, 40.680779], [4.26808, 4.161419, 0.22089], [0.263468, 0.007151, 26.543412], [0.235228, 0.007151, 34.523785], [0.206988, 0.007151, 42.504158], [2.539292, 2.838151, 26.445061], [2.511052, 2.838151, 34.425434], [2.482812, 2.838151, 42.405807], [1.304282, 1.441583, 28.710356], [1.276042, 1.441583, 36.690729], [1.247802, 1.441583, 44.671102], [4.20374, 1.330419, 28.268439], [4.1755, 1.330419, 36.248812], [4.14726, 1.330419, 44.229185], [1.4159, 4.331581, 28.71022], [1.38766, 4.331581, 36.690593], [1.35942, 4.331581, 44.670966], [4.315359, 4.220417, 28.268303], [4.287119, 4.220417, 36.248676], [4.258879, 4.220417, 44.229049], [5.384412, 5.654849, 22.454874], [5.356172, 5.654849, 30.435247], [5.327932, 5.654849, 38.41562], [5.299692, 5.654849, 46.395993], [3.080348, 2.823849, 30.533599], [3.052108, 2.823849, 38.513972], [3.023868, 2.823849, 46.494345], [-0.00706, -0.0, 24.499143], [-0.0353, -0.0, 32.479516], [-0.06354, -0.0, 40.459889], [2.82394, 2.831, 24.499143], [2.7957, 2.831, 32.479516], [2.76746, 2.831, 40.459889], [2.831, 2.831, -0.0], [-0.02118, -0.0, 28.48933], [-0.04942, -0.0, 36.469703], [-0.07766, -0.0, 44.450076], [2.80982, 2.831, 28.48933], [2.78158, 2.831, 36.469703], [2.75334, 2.831, 44.450076], [2.85818, 5.640414, 26.490932], [2.82994, 5.640414, 34.471305], [2.8017, 5.640414, 42.451678], [5.60658, 2.809414, 26.49754], [5.57834, 2.809414, 34.477913], [5.5501, 2.809414, 42.458286], [2.7897, 0.021586, 22.507354], [2.76146, 0.021586, 30.487727], [2.73322, 0.021586, 38.4681], [2.70498, 0.021586, 46.448473], [0.01306, 2.852586, 30.481119], [-0.01518, 2.852586, 38.461492], [-0.04342, 2.852586, 46.441865]]}, "structure_after_relaxing_A": {"symbols": ["O", "O", "O", "O", "O", "O", "O", "O", "O", "O", "O", "O", "O", "O", "O", "O", "O", "O", "O", "O", "O", "O", "O", "O", "O", "O", "O", "O", "O", "O", "O", "O", "O", "Sc", "Sc", "Sc", "Sc", "Sc", "Sc", "Sc", "Sc", "Sc", "Sc", "Sc", "La", "La", "La", "La", "La", "La", "La", "La", "La", "La", "La", "O", "O", "O", "O", "O", "O", "O", "O", "O", "O", "O", "O", "O", "O", "O", "O", "O", "O", "O", "O", "O", "O", "O", "O", "O", "O", "O", "O", "O", "O", "O", "O", "O", "O", "O", "O", "O", "O", "O", "Sn", "Sn", "Sn", "Ti", "Ti", "Ti", "Ti", "Ti", "Ti", "Ti", "Sn", "Sn", "Sn", "Pb", "Pb", "Pb", "Pb", "Pb", "Pb", "Pb", "Pb", "Pb", "Pb", "Pb", "Pb", "Pb"], "cell": [[5.662, 0.0, 0.0], [0.0, 5.662, 0.0], [-0.09178, 0.0, 48.440262]], "positions": [[1.20933, 1.658165, 48.325903], [1.160969, 1.674475, 7.757985], [1.158069, 1.674588, 15.936144], [3.991969, 1.156525, 8.608597], [3.982915, 1.148513, 16.783581], [1.580963, 4.420849, 48.343449], [1.670031, 4.505475, 7.757985], [1.669, 4.504974, 15.943942], [4.501031, 3.987525, 8.608597], [4.497883, 3.988134, 16.797006], [0.469696, 0.141744, 2.067503], [0.540892, 0.156702, 10.229114], [0.524944, 0.153391, 18.402362], [2.36531, 2.933902, 2.024708], [2.290108, 2.987702, 10.229114], [2.310083, 2.972057, 18.406698], [1.144694, 1.6946, 4.493667], [1.160969, 1.674475, 12.700242], [1.051128, 1.766565, 20.775867], [3.969644, 1.145685, 3.686016], [3.991969, 1.156525, 11.84963], [3.984432, 1.163814, 20.015633], [1.686012, 4.523864, 4.472711], [1.670031, 4.505475, 12.700242], [1.647256, 4.487639, 20.756637], [4.515044, 3.971352, 3.687716], [4.501031, 3.987525, 11.84963], [4.497044, 3.97461, 20.111335], [5.122494, 5.504841, 6.140366], [5.121108, 5.505298, 14.320759], [3.365189, 2.675867, 6.135801], [3.371892, 2.674298, 14.320759], [3.239353, 2.883844, 22.578406], [-0.001695, -0.062706, 0.033605], [0.0, 0.0, 8.183291], [-0.006999, 0.002756, 16.36285], [2.831, 2.831, 8.183291], [2.833099, 2.825597, 16.364457], [-0.019682, 0.00607, 4.096101], [0.0, 0.0, 12.274936], [0.005184, 0.007813, 20.433072], [2.844102, 2.834149, 4.098473], [2.831, 2.831, 12.274936], [2.803092, 2.792928, 20.446623], [2.845922, 5.473465, 2.03235], [2.889579, 5.442531, 10.229114], [2.876035, 5.428367, 18.410138], [5.614285, 2.637717, 2.036762], [5.603421, 2.611531, 10.229114], [5.603746, 2.620301, 18.430966], [2.769445, 0.219253, 6.131357], [2.772421, 0.219469, 14.320759], [0.056178, 3.050737, 6.134885], [0.058579, 3.050469, 14.320759], [0.029118, 3.00923, 22.455287], [1.292881, 1.631272, 24.200406], [1.35862, 1.500581, 32.258626], [1.414788, 1.440648, 40.272065], [4.129062, 1.422428, 24.74175], [4.121162, 1.389417, 32.700542], [4.203458, 1.519747, 40.666743], [4.065951, 1.350797, 0.431697], [1.488348, 4.307932, 24.194882], [1.470239, 4.272583, 32.25849], [1.366415, 4.215237, 40.236076], [4.29344, 4.162716, 24.761543], [4.23278, 4.161419, 32.700406], [4.085522, 4.296211, 40.648484], [4.336562, 4.083302, 0.478101], [0.286809, -0.011748, 26.538534], [0.235228, 0.007151, 34.523785], [0.209202, 0.107541, 42.504143], [2.51085, 2.904971, 26.44745], [2.511052, 2.838151, 34.425434], [2.523336, 2.944594, 42.427068], [1.338036, 1.404654, 28.717613], [1.276042, 1.441583, 36.690729], [1.26504, 1.495404, 44.678189], [4.23125, 1.351276, 28.27846], [4.1755, 1.330419, 36.248812], [4.230831, 1.435134, 44.258243], [1.379207, 4.2963, 28.721099], [1.38766, 4.331581, 36.690593], [1.394515, 4.384854, 44.669109], [4.28, 4.257092, 28.255095], [4.287119, 4.220417, 36.248676], [4.228249, 4.304695, 44.298263], [5.299323, 5.560682, 22.510947], [5.354525, 5.626705, 30.436852], [5.327932, 5.654849, 38.41562], [5.362586, 5.786715, 46.40126], [3.080479, 2.824868, 30.531318], [3.052108, 2.823849, 38.513972], [3.021384, 2.927254, 46.550006], [-0.003656, 0.055268, 24.510404], [-0.0353, 0.0, 32.479516], [-0.068535, -0.005424, 40.46179], [2.856968, 2.835035, 24.470363], [2.7957, 2.831, 32.479516], [2.783521, 2.830022, 40.458678], [2.794816, 2.792515, 0.057679], [-0.013446, 0.034872, 28.498618], [-0.04942, 0.0, 36.469703], [-0.102527, -0.041249, 44.493488], [2.812008, 2.830381, 28.484595], [2.78158, 2.831, 36.469703], [2.769304, 2.82681, 44.476879], [2.881377, 5.582677, 26.516693], [2.82994, 5.640414, 34.471305], [2.749439, 5.522835, 42.444428], [5.63267, 2.891098, 26.506462], [5.57834, 2.809414, 34.477913], [5.577801, 2.645677, 42.481715], [2.781572, 0.011661, 22.4298], [2.766409, 0.02641, 30.492856], [2.73322, 0.021586, 38.4681], [2.657445, -0.138719, 46.476209], [0.016207, 2.900056, 30.487713], [-0.01518, 2.852586, 38.461492], [-0.043758, 2.618127, 46.428583]]}}, "run_times": ["r²SCAN relaxation of a strained layer in the DFT code, 4 runs (20 atoms): 25 to 148 s each on 16 vCPUs (AMD EPYC, Intel Xeon).", "r²SCAN bands and permittivity of a strained layer in the DFT code, 2 runs (20 atoms): 82 to 98 s each on 16 vCPUs (AMD EPYC).", "r²SCAN, HSE06, dielectric-dependent hybrid and spin–orbit levels of a strained layer in the DFT code, 2 runs (20 atoms): 155 to 356 s each on 16 vCPUs (AMD EPYC, Intel Xeon).", "r²SCAN relaxation of the superlattice (120 atoms): 504 s on 16 vCPUs (AMD EPYC)."]}